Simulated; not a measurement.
{"formula": "Co2FeAl", "space_group": "P4/mmm", "property": "orbital make-up of the electronic states", "method": {"name": "r²SCAN, with Löwdin's projections of the states", "program": "our DFT code", "known_error": "In our tests on 61 crystals, our DFT code and VASP agreed within 0.05 eV on a centre and 1 point on a share nine times in ten, but another choice of orbitals often changes a share by 10 to 60% of itself, and typically moves a centre by 0.1 eV, or by 0.3 for an early metal's d and 0.7 for a metal's p."}, "notes": ["Our DFT code projects the states on free atoms' orbitals, made orthogonal by Löwdin's method, and our own script averages over energy, so counts and shares are approximate.", "A shell's centre is the mean energy of the middle 80% of its filled states, over all its element's atoms, and its marks are the means around their 10% and 90% points. Its count includes its share of the bonds, so a formally empty shell has one too.", "Energies are from the Fermi level, and states are counted down to −12 eV, or −17 for Al 3p. A shell may have gaps between its marks, so its centre is a mean and needn't be a level. Weight in a distant band can pull a mark far out, and the centre too.", "Densities of states are of both spins, and are converged to about 5%, except beside narrow peaks and in dips. Those at the Fermi level are averaged over about 0.1 eV, so beside a steep edge they take in its tail.", "The rest of the states lies in shells that aren't named, such as most elements' outer s, or in no orbital, as between the atoms. Most metals' empty p shells aren't projected on, so their neighbours' counts and shares take in part of that weight.", "The remaining notes are on the crystal's structure and ground state.", "r²SCAN puts the magnetic metals Cr, Fe and Co too low in energy beside many of their compounds, so one that has been made can seem unstable, most of all where that element is among its competing phases.", "r²SCAN can give a metal moments that are too large, or that the real one lacks, and can choose the wrong order."], "values": {"filled_shells": {"Co 3d": {"electrons_per_atom": 7.9, "centre_eV": -2.1, "lower_mark_eV": -4.2, "upper_mark_eV": -0.7}, "Fe 3d": {"electrons_per_atom": 6.6, "centre_eV": -3.21, "lower_mark_eV": -5.1, "upper_mark_eV": -1.4}, "Al 3p": {"electrons_per_atom": 2.5, "centre_eV": -4.08, "lower_mark_eV": -7.7, "upper_mark_eV": -1.2}}, "states_at_the_fermi_level_per_eV_per_atom": 0.22, "mean_states_per_eV_per_atom_in_ranges_from_the_fermi_level": {"−1.5 to 0 eV": 1.09, "−0.3 to 0 eV": 0.31, "0 to 0.3 eV": 0.2, "0 to 1.5 eV": 0.53}, "shares_at_the_fermi_level_percent": {"Co 3d": 44, "Al 3p": 18, "Fe 3d": 9, "the rest": 29}, "states_at_the_fermi_level_per_eV_per_atom_of_its_element": {"Co 3d": 0.19, "Fe 3d": 0.081, "Al 3p": 0.15}}, "structure": {"cell": {"a": 2.843, "c": 5.649}, "sites": [["Co", "2g", 0, 0, 0.241], ["Fe", "1c", 0.5, 0.5, 0], ["Al", "1d", 0.5, 0.5, 0.5]], "relaxed_in": "r²SCAN", "starting_structure": "a calculated one from the Open Quantum Materials Database"}, "ground_state": {"method": "r²SCAN", "program": "our DFT code", "energy_above_hull_meV_per_atom": 34, "magnetic_order": "ferromagnetic"}, "notes_on_the_results": {"notes": ["Within 1.5 eV of the Fermi level the density of states, per eV and atom and averaged over about 0.1 eV, is highest (1.69) at +1.45 eV. Within 1.5 eV of the Fermi level it is lowest (0.17) at +0.55 eV.", "The remaining notes are on the crystal's structure and ground state.", "The crystal lies 34 meV per atom above another structure of this formula, one from the Materials Project in space group Fm-3m."]}, "run_times": {"this_property": ["Our DFT code, r²SCAN single point with density of states (4 atoms, 1,008 k-points, 6,348-point k-mesh for the density of states, spin-polarised): 51 s on 4 vCPUs (AMD EPYC)."]}}